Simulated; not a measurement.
{"formula": "RbZnNpS3", "space_group": "Cmcm", "property": "magnetic ground state among collinear orders", "method": {"name": "r²SCAN+rVV10", "program": "dft", "known_error": "On compounds of Ce, Yb and the actinides in our tests, it told rightly whether a magnet has a net moment or is an antiferromagnet in 29 of 41, and gave moments to 30 of 43 that have no magnetic order."}, "notes": ["The moments are spins alone, and a site's is that within a sphere whose radius is about 0.4 of its atom's shortest bond.", "The values with spin–orbit coupling rest on a further run, with no atom moved and the spins started along c. All the others leave it out. A small change in an actinide's spin doesn't show that the coupling matters little.", "A partly filled 5f shell has several states in r²SCAN, and a calculation can end in one that is up to 0.1 eV per atom above the lowest, with another gap and another ranking of the magnetic orders.", "The moments on neptunium are the spins alone, without the orbital moment, which opposes the spin and is usually as large or larger. The real moments on neptunium, and their order, may be quite different, or they may vanish.", "r²SCAN puts the filled 5f levels of neptunium too high and the empty ones too low, so the real gap may be much wider than r²SCAN's.", "With spin–orbit coupling a gap in r²SCAN+rVV10 is usually too narrow, so it needn't be nearer the real one than the gap without."], "caution": "Some of these results are doubtful; see the notes after them.", "values": {"magnetic_order": "antiferromagnetic", "kind_of_order_is_decided_in_this_method": true, "net_moment_μB_per_formula_unit": 0.0, "site_moments_μB": {"Np": [3.64, -3.64]}, "with_spin_orbit": {"sizes_of_spin_moments_μB": {"Np": 3.49}}, "without_it_on_the_same_k_points": {"sizes_of_spin_moments_μB": {"Np": 3.64}}, "list_of_orders": [{"order": "the ground state's order (spins opposed in all of the Np–Np pairs at 4.07 Å, none at 5.40 Å and half at 7.49 Å)", "energy_meV_per_magnetic_atom": -0.7}, {"order": "parallel spins", "energy_meV_per_magnetic_atom": 0}, {"order": "spins opposed in all of the Np–Np pairs at 4.07 Å, all at 5.40 Å and half at 7.49 Å", "energy_meV_per_magnetic_atom": 0.2}, {"order": "spins opposed in all of the Np–Np pairs at 4.07 Å, half at 5.40 Å and half at 7.49 Å", "energy_meV_per_magnetic_atom": 0.4}]}, "structure": {"cell": {"a": 4.071, "b": 14.415, "c": 10.798}, "sites": [["Rb", "4c", 0, 0.2594, 0.25], ["Zn", "4c", 0, 0.5406, 0.25], ["Np", "4a", 0, 0, 0], ["S", "4c", 0, 0.9436, 0.25], ["S", "8f", 0, 0.376, 0.5689]], "relaxed_in": "r²SCAN+rVV10", "starting_structure": "a calculated one from the Alexandria database"}, "ground_state": {"method": "r²SCAN+rVV10", "program": "dft", "energy_above_hull_meV_per_atom": 17}, "notes_on_the_results": {"notes": ["By their coarse meshes of k-points, the list's energies can be several meV off.", "Spins are opposed in all of the Np–Np pairs at 4.07 Å and in none at 5.40 Å. The spins form alternating (110) layers, 3.9 Å apart. The pairs that S bridges at over 140° are Np–S–Np at 5.40 Å (146°), all parallel.", "This is the lowest state found from nine collinear starts. The list's distances and energies, per Np, are from rougher runs with fewer k-points, on the structure relaxed from parallel spins. With the full k-points, and relaxed only where that promised a gain, this state lies 2.6 meV per Np below parallel spins. Relaxing this order promised next to no gain, so its structure is the one to which the parallel start relaxed. The list leaves out further states, from +0.4 up."]}}